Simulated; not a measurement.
{"formula": "SrMgGe", "space_group": "Pnma", "property": "lattice thermal conductivity", "of": {"temperature_K": 600}, "method": {"name": "the phonons' Boltzmann equation with three-phonon, four-phonon and isotope scattering, and wave-like tunnelling between branches, on forces from r²SCAN", "program": "The DFT code, phono3py 4.13 and FourPhonon 1.3, with our own scripts for the force constants", "known_error": "In our test of r²SCAN near 300 K on 44 crystals that are bonded in three dimensions, it lay typically 13% above single crystals' measured values and 50% above polycrystals', and one in ten was off by a factor of 2."}, "notes": ["The crystal is taken as perfectly ordered, and any mixing of its elements on one kind of site, as in a solid solution, would usually lower the conductivity, and greatly if their masses differ widely.", "The conductivity is a mean over directions, for the perfect lattice as it is at 0 K, whether or not that survives to this temperature.", "The force constants were fitted to the forces in 118 randomly displaced supercells, with Born charges found by perturbation theory with r²SCAN.", "The strongest bonds set the cubic forces' share, which says little of a loosely held atom.", "The carriers' medians are weighted by the heat that each mode carries, and that of the free path needn't be the product of the other two. These medians follow whichever modes still carry the heat, so more scattering can raise them.", "Branches are counted from the lowest at each wavevector.", "The phonons' mesh has 637 wavevectors, and a listed mode's share of the heat is that of all its equivalent wavevectors together. The modes nearest Γ also stand for the longer waves that the mesh misses, so their shares, and those of the lowest frequencies, depend on the mesh.", "Tunnelling between branches is in the conductivity, and is left out of the shares of the heat and of the medians.", "The grains' walls are taken to scatter every phonon. The values by axis within one grain have the bulk crystal's tunnelling.", "Wavevectors q are in the reciprocal axes of the conventional cell.", "The remaining notes are on the crystal's structure and ground state.", "A real form can lie above another if it is made at high pressure or temperature. DFT can also misrank two forms, as r²SCAN puts rutile above anatase, and hcp Co above bcc."], "caution": "The crystal's structure or ground state is in some doubt; see the notes after the results.", "values": {"conductivity_W_per_m_K": 1.6, "conductivity_by_axis_W_per_m_K": {"a": 1.6, "b": 1.9, "c": 1.3}, "isotopically_pure_conductivity_W_per_m_K": 1.6, "conductivity_in_100_nm_grains_W_per_m_K": 1.4, "conductivity_by_axis_within_one_100_nm_grain_W_per_m_K": {"a": 1.3, "b": 1.6, "c": 1.2}, "frequency_below_which_heat_is_carried_in_100_nm_grains_cm-1": {"50%": 62, "90%": 112}, "percent_of_heat_by_the_lowest_three_branches_in_100_nm_grains": 65, "lattice_thermal_diffusivity_mm2_per_s": 1.0, "isochoric_heat_capacity_MJ_per_m3_K": 1.59, "heat_carriers": {"median_free_path_nm": 11, "median_speed_km_per_s": 2.6, "median_lifetime_ps": 4.4, "percent_of_heat_capacity_that_carries_half_the_heat": 1.4}, "frequency_below_which_heat_is_carried_cm-1": {"50%": 57, "90%": 105}, "percent_of_heat_by_frequency_cm-1": {"0 to 40": 29, "40 to 60": 23, "60 to 80": 24, "80 to 100": 12, "100 to 120": 5, "120 to 140": 4, "over 140": 3}, "percent_of_heat_by_branch": {"1": 21, "2": 22, "3": 28, "4": 5, "5": 4, "6": 2, "7 to 36": 18}, "modes_that_carry_the_most_heat": [{"branch": 3, "at": "q = (0, 1/13, 0)", "equivalent_wavevectors": 2, "frequency_cm-1": 27, "speed_km_per_s": 4.8, "lifetime_ps": 24, "percent_of_heat": 3.0}, {"branch": 3, "at": "q = (1/7, 0, 0)", "equivalent_wavevectors": 2, "frequency_cm-1": 31, "speed_km_per_s": 5.0, "lifetime_ps": 18, "percent_of_heat": 2.7}, {"branch": 3, "at": "q = (1/7, 1/13, 1/7)", "equivalent_wavevectors": 8, "frequency_cm-1": 48, "speed_km_per_s": 4.6, "lifetime_ps": 6.8, "percent_of_heat": 2.5}, {"branch": 3, "at": "q = (0, 1/13, 1/7)", "equivalent_wavevectors": 4, "frequency_cm-1": 40, "speed_km_per_s": 5.0, "lifetime_ps": 9.3, "percent_of_heat": 2.1}, {"branch": 3, "at": "q = (1/7, 1/13, 0)", "equivalent_wavevectors": 4, "frequency_cm-1": 41, "speed_km_per_s": 4.7, "lifetime_ps": 8.1, "percent_of_heat": 1.8}, {"branch": 3, "at": "q = (1/7, 0, 1/7)", "equivalent_wavevectors": 4, "frequency_cm-1": 37, "speed_km_per_s": 4.5, "lifetime_ps": 8.4, "percent_of_heat": 1.6}, {"branch": 2, "at": "q = (1/7, 1/13, 0)", "equivalent_wavevectors": 4, "frequency_cm-1": 26, "speed_km_per_s": 3.0, "lifetime_ps": 18, "percent_of_heat": 1.6}, {"branch": 2, "at": "q = (1/7, 1/13, 1/7)", "equivalent_wavevectors": 8, "frequency_cm-1": 31, "speed_km_per_s": 3.0, "lifetime_ps": 9.5, "percent_of_heat": 1.5}], "heat_capacity_weighted_anharmonic_linewidth_percent_of_frequency": 3.3, "cubic_forces_at_classical_thermal_displacements_percent_of_harmonic": 25, "four_phonon_percent_of_heat_carrying_phonons_scattering": 12, "tunnelling_percent_of_conductivity": 12}, "structure": {"cell": {"a": 7.842, "b": 4.605, "c": 8.567}, "sites": [["Sr", "4c", 0.0151, 0.25, 0.1834], ["Mg", "4c", 0.1413, 0.25, 0.5629], ["Ge", "4c", 0.2803, 0.25, 0.8914]], "relaxed_in": "r²SCAN", "starting_structure": "a calculated one from the Materials Project"}, "ground_state": {"method": "r²SCAN", "program": "dft", "energy_above_hull_meV_per_atom": 11, "magnetic_order": "none"}, "notes_on_the_results": {"notes": ["The conductivity would be 13% higher without four-phonon scattering, and unchanged in the relaxation-time approximation.", "Our own correction for the longest sound waves, which phono3py's mesh samples poorly, gives 10% of the conductivity.", "Tunnelling isn't calculated again for the mean values without four-phonon scattering, with one isotope of each element and in grains, but is held at 0.19 W/(m K).", "By the fitted force constants, the lowest optical mode at Γ is 81 cm⁻¹, with 58% of its kinetic energy on Sr and 39% on Ge; and the lowest mode of the waves that double the cell, at q = (0, 0, 1/2), is 52 cm⁻¹, moving the atoms mostly along a, with 53% of its kinetic energy on Sr, 34% on Ge and 12% on Mg.", "A separate calculation of its harmonic spectrum, by frozen waves, found no imaginary mode at its own wavevectors.", "The remaining notes are on the crystal's structure and ground state.", "The crystal lies 11 meV per atom above another structure of this formula, one built by analogy with a form of BaMgGe, in space group P4/nmm.", "In r²SCAN, a gap as narrow as this crystal's is often half the real one, or less."]}, "run_times": {"this_property": ["Drawing of randomly displaced supercells: 2 s on 4 vCPUs (AMD EPYC).", "r²SCAN single point, 122 runs: from 17 s (36 atoms, 18 k-points) to 89 s (60 atoms, 40 k-points) on 16 vCPUs (AMD EPYC), summing to 73 min.", "r²SCAN DFPT permittivity and Born charges with their ground state (12 atoms, 128 k-points, 686-point k-mesh for the density and further k-points of its own for the field's response): 86 s on 16 vCPUs (AMD EPYC).", "phono3py and FourPhonon, phonon Boltzmann transport with three-phonon scattering and randomly sampled four-phonon processes, after a fit of force constants to given forces (12 atoms, 637 three-phonon q-points): 2.8 min on 16 vCPUs (AMD EPYC).", "Together these used 21 vCPU-hours."]}}